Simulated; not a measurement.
{"formula": "La5Ir2Zn5", "space_group": "C2/m", "property": "optical response and colour of a metal", "method": {"name": "r²SCAN", "program": "dft", "known_error": "In our tests on 21 metals, its reflectance near 633 nm missed the measured one by 4 percentage points in the median, but by 19 to 28 in copper, TiN and AuAl₂, and in an earlier test by 38 in VN."}, "notes": ["The spectrum is that of independent particles, without local fields or spin–orbit coupling. The free electrons' damping isn't calculated, but taken as 0.1 eV. The transitions between bands are smeared by 0.1 eV, and their lifetimes, which would smooth peaks and dips, are left out.", "A reflectance is a flat surface's at normal incidence, and the colour is that of its mirror reflection in daylight. They and ε are means over polarisations. The film is free-standing and has that mean ε, and the sunlight is AM1.5G. The sphere is far smaller than the wavelength, and a value for a range is a mean over photon energy. The dip is the lowest clear local minimum from 390 to 750 nm, and its place is only rough.", "r²SCAN misplaces the f levels of La, so the transitions from or to them are unreliable.", "The lowest plasmon is taken as the first energy at which ε₁ rises through zero with an ε₂ under 2, or under 5 if that zero is sharp. The strongest peak of energy loss can lie far higher. Over 8 eV ε₁ often grazes zero, so the plasmon can be many eV wide, and another zero could have counted. Its energy hasn't been tested against measurement."], "structure": {"cell": {"a": 15.985, "b": 4.397, "c": 11.428, "beta": 131.94}, "sites": [["La", "2a", 0, 0, 0], ["La", "4i", 0.2957, 0, 0.4132], ["La", "4i", 0.3839, 0, 0.19], ["Ir", "4i", 0.3917, 0, 0.7341], ["Zn", "2c", 0, 0, 0.5], ["Zn", "4i", 0.0593, 0, 0.3269], ["Zn", "4i", 0.2895, 0, 0.8424]], "relaxed_in": "r²SCAN", "starting_structure": "a calculated one from the Alexandria database"}, "values": {"unscreened_plasma_energy_of_free_electrons_eV": 2.7, "least_unscreened_plasma_energy_over_polarisations_eV": 2.47, "polarisation_of_plasmon_and_onset": "in the direction in which the crystal conducts best", "lowest_plasmon_eV": 12.03, "interband_onset_eV": null, "reflectance_percent": {"450 nm": 47, "550 nm": 46, "633 nm": 55, "650 nm": 57}, "permittivity_at_633_nm": {"ε1": -4.7, "ε2": 12}, "dip_in_reflectance": {"wavelength_nm": 500, "reflectance_percent": 44}, "interband_ε2": {"0.5 eV": 100, "0.75 eV": 59, "1 eV": 44, "1.25 eV": 29, "1.5 eV": 19, "2 eV": 12, "3 eV": 12, "5 eV": 6.3}, "plasmonic_quality_−ε1/ε2_at_633_nm": 0.38, "colour_CIELAB": {"L*": 75, "a*": 7, "b*": 1, "C*": 7}, "sunlight_absorbed_by_an_opaque_piece_percent": 39, "daylight_through_a_10_nm_film_percent": 36, "width_of_hyperbolic_range_eV": 0.0, "absorption_of_a_small_sphere_in_water_um2_per_um3": {"400 to 700 nm": 20, "700 to 1350 nm": 5.5}, "mean_interband_ε2_from_800_to_2500_nm": 46}, "ground_state": {"method": "r²SCAN", "program": "dft", "energy_above_hull_meV_per_atom": 61, "magnetic_order": "none"}, "notes_on_the_results": {"notes": ["The free electrons' plasma energy is 2.70 eV (3.1 along b, 2.5 at 13° from a and 2.5 at 55° from c). The plasmon is given for light polarised in the direction in which the crystal conducts best. With the transitions between bands, the lowest plasmon lies at 12.03 eV, where that polarisation's ε₁ rises through zero and ε₂, with the free electrons' part, is 0.70.", "For light polarised in the direction in which the crystal conducts best, the ε₂ of the transitions between bands is already over 1 at 0.3 eV, the lowest energy that is looked at, so no onset is given. A clear window, in which it stays under 1 just above the plasmon, is looked for only where the plasmon lies under 5 eV.", "At 633 nm, depending on the polarisation, the reflectance runs from 52 to 60%, a contrast of 7 points by the unrounded values.", "The absorption of a small sphere of it in water has no strong, clear peak between 0.5 and 5 eV, but rises to 79 μm² per μm³ by 5 eV. The sphere's plasmon needs ε₁ near −3.5 and a small ε₂.", "From 2.18 eV to 2.87 eV, ε₁ is negative for one polarisation and positive for another. But to count as hyperbolic it has to be larger in size than ε₂ in both, and no such range is 0.05 eV wide. Within that stretch it comes nearest at 2.43 eV, where ε is −1.9 + 9.9i along b and 2.4 + 12i along a."]}, "run_times": {"this_property": ["r²SCAN single point with independent-particle optics (12 atoms, 240 k-points, 229 bands, k·p interpolation between the k-points): 1.7 min on 16 vCPUs (AMD EPYC)."]}}